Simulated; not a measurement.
{"formula": "Cs3Na2CeBr9", "space_group": "P-3m1", "property": "magnetic ground state among collinear orders", "method": {"name": "r²SCAN+rVV10", "program": "dft", "known_error": "On compounds of Ce, Yb and the actinides in our tests, it told rightly whether a magnet has a net moment or is an antiferromagnet in 29 of 41, and gave moments to 30 of 43 that have no magnetic order. Its competing phases and elements may have used any of our builds. Put on one zero, their energies agreed within 0.13 meV per atom in nine of ten, but about one magnetic run in fifty ended in another state."}, "notes": ["r²SCAN leaves the 4f electron of trivalent Ce at the Fermi level, which can make an insulator a metal. A partly filled 4f shell has several states in r²SCAN, and a calculation can end in one that is up to 0.1 eV per atom above the lowest."], "caution": "Some of these results are doubtful; see the notes after them.", "values": {"magnetic_order": "none", "kind_of_order_is_decided_in_this_method": true, "net_moment_μB_per_formula_unit": 0.0}, "structure": {"cell": {"a": 7.974, "c": 9.826}, "sites": [["Cs", "1a", 0, 0, 0], ["Cs", "2d", "1/3", "2/3", 0.2861], ["Na", "2d", "1/3", "2/3", 0.8487], ["Ce", "1b", 0, 0, 0.5], ["Br", "3e", 0.5, 0, 0], ["Br", "6i", 0.1649, 0.8351, 0.6607]], "relaxed_in": "r²SCAN+rVV10", "starting_structure": "a calculated one from the Alexandria database"}, "ground_state": {"method": "r²SCAN+rVV10", "program": "dft", "energy_above_hull_meV_per_atom": 41}, "notes_on_the_results": {"notes": ["No moments survive from a start with parallel spins.", "In r²SCAN+rVV10, a gap as narrow as this crystal's is often half the real one, or less.", "Its Ce comes out tetravalent, with no moment, which is doubtful in a compound without N, O, F or Cl: in our tests Ce was trivalent in all 30 such compounds that had a gap and a measured structure, though most of their formulas ask for that. So the real crystal, if it exists, may have moments on Ce, and then a narrower gap or none, whatever the method's usual error."]}}